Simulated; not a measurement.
{"formula": "KLiScBr5", "space_group": "C2/c", "property": "band gap", "method": {"name": "HSE06, without phonons or spin–orbit coupling, but for the values that name the coupling", "program": "dft"}, "notes": ["HSE06's band edges were sought on its k-mesh, at points where the ground state's bands lie at or near their edges, and where its own levels pointed to a narrower gap. So a place that symmetry doesn't fix is usually taken from those bands, and is only rough.", "Coordinates of k are in the reciprocal axes of the conventional cell."], "values": {"band_gap_eV": 4.3, "gap_type": "direct", "valence_top_at": "near k = (0, 0.22, 0)", "conduction_bottom_at": "near k = (0, 0.22, 0)", "least_direct_gap_eV": 4.3, "band_gap_with_spin_orbit_eV": 4.21}, "structure": {"cell": {"a": 8.703, "b": 12.08, "c": 9.862, "beta": 110.4}, "sites": [["K", "4e", 0, 0.3571, 0.25], ["Li", "4e", 0, 0.6871, 0.25], ["Sc", "4a", 0, 0, 0], ["Br", "4e", 0, 0.0828, 0.25], ["Br", "8f", 0.1172, 0.1944, 0.6075], ["Br", "8f", 0.196, 0.4302, 0.9501]], "relaxed_in": "r²SCAN+rVV10", "starting_structure": "a calculated one from the Alexandria database"}, "ground_state": {"method": "r²SCAN+rVV10", "program": "dft", "energy_above_hull_meV_per_atom": 38, "band_gap_eV": 3.33, "magnetic_order": "none"}, "notes_on_the_results": {"notes": ["The conduction bands are as low at Γ, to within 0.01 eV.", "The gap with spin–orbit coupling is HSE06's, less the 0.09 eV that the coupling takes from the gap in r²SCAN on this structure."], "on_the_method": {"known_error": "In our tests on ten ionic halides to which it gave 4 to 6 eV, HSE06 was 1.1 to 2.6 eV narrower than the measured band gap."}}, "run_times": {"this_property": ["HSE06 single point with band energies (16 atoms, 12 k-points, bands at 6 k-points): 23 s on 16 vCPUs (Intel Xeon).", "r²SCAN single point (16 atoms, 3×3×3 k-mesh): 16 s on 4 vCPUs (Intel Xeon).", "r²SCAN single point (16 atoms, 96 k-points): 8 s on 16 vCPUs (Intel Xeon).", "r²SCAN single point with band energies (16 atoms, 3×3×3 k-mesh, bands at 55 k-points): 13 s on 16 vCPUs (Intel Xeon).", "r²SCAN single point with band energies (16 atoms, 3×3×3 k-mesh, bands at 16 k-points): 25 s on 4 vCPUs (Intel Xeon).", "r²SCAN+SOC single point with band energies (16 atoms, 3×3×3 k-mesh, with a search for the band edges over many further k-points): 17 s on 16 vCPUs (Intel Xeon).", "Together these used 19 vCPU-minutes.", "Of these, the runs added for a study of the band edges with spin–orbit coupling (methods run: r²SCAN, r²SCAN+SOC) used 13 vCPU-minutes.", "A calculation may also rest on runs that weren't added for it."]}}